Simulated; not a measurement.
{"material": "amorphous Sn₇₆Zn₁₄In₁₀ oxide", "nominal_atomic_percent": {"In": 3.56, "O": 64.41, "Sn": 27.05, "Zn": 4.98}, "how_its_cells_were_made": "The learned potential PET-MAD-S 1.6 cooled 6 melts of about 101 atoms (starting temperature 3400 to 3800 K) at 74 to 84 K/ps, with its pressure corrected to DFT's, to 45% of their starting temperature, and then to 300 K in a few ps. VASP, in r²SCAN+rVV10 without spin, then relaxed each glass's atoms and volume at 0 K. Springs kept the hot anions from pairing. So fast a quench leaves more disorder than a real glass has, and the composition may really crystallise or unmix.", "cell": "Number 4 of 6. One cell's values scatter about the glass's.", "atoms_in_the_cell": {"In": 4, "O": 65, "Sn": 27, "Zn": 5}, "structure": {"method": "A learned potential's quench, last relaxed in r²SCAN+rVV10 by our DFT code.", "cubic_cell_side_angstrom": 10.763, "positions_angstrom": {"In": [[1.66, 4.01, 6.74], [8.71, 9.76, 2.78], [7.37, 6.64, 8.42], [3.75, 0.65, 1.07]], "O": [[4.97, 8.4, 8.52], [3.88, 2.48, 2.03], [0.13, 7.64, 9.81], [0.07, 0.03, 9.51], [3.34, 5.19, 6.99], [5.67, 5.85, 0.57], [7.95, 8.39, 9.58], [8.57, 0.21, 0.62], [3.88, 1.54, 9.87], [5.14, 6.26, 5.39], [5.89, 0.31, 1.14], [10.69, 8.86, 1.67], [8.69, 1.67, 5.54], [1.34, 3.52, 2.06], [4.82, 3.33, 7.9], [10.43, 8.46, 7.3], [8.74, 5.15, 7.71], [7.01, 10.37, 5.79], [3.1, 10.08, 2.57], [2.26, 2.05, 7.35], [0.04, 6.19, 5.85], [0.74, 8.77, 4.38], [0.76, 4.98, 8.43], [2.86, 6.96, 8.79], [8.67, 5.38, 2.34], [8.27, 5.7, 10.18], [1.89, 4.85, 4.69], [1.16, 0.76, 1.4], [2.16, 7.62, 6.3], [5.56, 5.83, 7.93], [1.77, 2.08, 4.5], [2.73, 10.08, 10.5], [3.18, 7.61, 3.66], [8.66, 10.37, 7.89], [3.95, 3.21, 5.16], [6.59, 3.37, 5.17], [4.73, 8.79, 6.0], [7.19, 2.05, 7.62], [6.55, 3.37, 2.29], [5.07, 8.42, 0.58], [0.11, 5.11, 0.31], [9.42, 2.56, 9.32], [2.71, 7.31, 0.85], [10.43, 3.17, 6.57], [6.3, 2.74, 10.59], [10.28, 0.28, 3.51], [7.6, 0.84, 3.17], [3.99, 5.03, 2.54], [4.86, 0.72, 4.48], [9.34, 2.71, 1.31], [2.58, 10.44, 5.21], [3.56, 4.4, 10.57], [7.77, 8.39, 1.43], [4.74, 0.66, 7.27], [6.38, 6.34, 2.96], [8.46, 8.48, 4.38], [5.63, 8.6, 3.38], [1.18, 2.29, 9.98], [7.81, 5.69, 5.13], [9.86, 3.66, 4.08], [2.24, 9.89, 7.94], [0.55, 6.23, 2.69], [7.2, 8.01, 6.8], [0.02, 0.46, 6.37], [6.27, 10.62, 9.22]], "Sn": [[10.56, 1.8, 4.81], [1.11, 10.07, 2.76], [10.41, 1.36, 0.22], [5.96, 9.76, 7.37], [9.8, 4.57, 9.35], [2.82, 3.57, 3.44], [7.37, 1.78, 1.38], [6.78, 1.37, 4.94], [9.42, 4.82, 5.81], [9.77, 9.18, 9.09], [10.33, 4.36, 2.23], [7.5, 6.41, 1.17], [1.43, 6.8, 4.48], [6.75, 7.43, 4.75], [2.18, 0.78, 9.03], [5.01, 3.93, 1.07], [9.09, 1.53, 7.54], [6.75, 9.57, 0.1], [4.5, 7.0, 2.19], [5.23, 4.4, 6.27], [3.44, 1.39, 5.86], [5.63, 1.81, 8.86], [3.53, 8.37, 10.0], [0.71, 7.14, 0.9], [4.04, 7.16, 7.03], [4.12, 9.53, 4.22], [1.16, 9.51, 6.32]], "Zn": [[1.87, 3.77, 0.19], [4.01, 4.91, 8.88], [7.19, 4.56, 3.63], [8.75, 9.26, 6.16], [0.95, 6.87, 7.93]]}}, "density": {"method": "The volume that VASP's r²SCAN+rVV10 gave after the learned potential's quench.", "known_error": "It was 4% from the measured density (root mean square) in 45 oxide glasses and dense films.", "g_per_cm3": 6.7}, "thermal_conductivity": {"method": "Calculated by the harmonic theory of Allen and Feldman, in r²SCAN+rVV10 without spin, by our plane-wave PAW DFT code. That relaxed the cell's atoms again at its volume, to 0.003 eV/Å, and found its force constants by perturbation theory, at 500 eV and Γ. They were interpolated to 4×4×4 wavevectors, with the long-ranged forces of the Born charges. A mode's diffusivity sums its couplings to the others by the heat flux, and we gave that sum's delta function a Gaussian's standard deviation of 1.1 meV, which is four spacings of the lower half of the modes. The modes have Bose–Einstein statistics, and the structure is frozen at every temperature. Anharmonicity, the long free paths of sound waves, any electrons' heat and a film's interfaces are left out.", "known_error": "It usually reads low, and it failed its check on films. For about 55 bulk oxide glasses at room temperature, it gave a median 0.8 of the measured value, and 0.65 to 1.1 for eight in ten. About a quarter of those were measured as diffusivities, which we multiplied by our own heat capacities. For 19 oxide and nitride films the median was 0.8 too, but that range was 0.5 to 1.6, and it predicted the changes between one laboratory's films no better than assuming none. In–Zn and In–Ga–Zn oxides read 0.45 to 0.75, and no oxide of Hf or Zr could be checked. Other temperatures are nearly unchecked, and the cold values can be much lower still, as Si₃N₄'s was at 100 K.", "at_300_k_w_per_m_k": 0.891, "along_x_y_and_z_at_300_k_w_per_m_k": [0.826, 0.924, 0.922], "by_temperature_w_per_m_k": {"100 K": 0.483, "150 K": 0.647, "200 K": 0.759, "250 K": 0.837, "300 K": 0.891, "400 K": 0.956, "500 K": 0.992, "600 K": 1.01}}, "dielectric_response": {"method": "Perturbation theory in r²SCAN+rVV10 by our DFT code, on a shifted 2×2×2 mesh, with the ions' part from the harmonic modes at Γ. One soft mode can dominate that part in a cell.", "known_error": "These weren't themselves checked against measurements. In 356 oxide cells both constants were a median 2% above those of a method in VASP, whose static constant erred by about 25% against measured oxides. That one was 1.6 to 1.8 times too high for five of nine films with much La or Zr, and only 0.4 to 0.6 of the four highest measured constants, those of Nb₂O₅, SrTa₂O₆, LaLuO₃ and a bismuth borate.", "electronic_dielectric_constant": 4.45, "static_dielectric_constant": 15.4, "mean_born_charges_e": {"In": 3.48, "O": -2.11, "Sn": 4.14, "Zn": 2.26}}, "run_times": ["r²SCAN+rVV10 relaxation, perturbation theory with a field and Allen–Feldman sums in our DFT code (101 atoms): 729 s on 16 vCPUs (AMD EPYC)."]}